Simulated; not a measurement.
{"defect": "a vacancy of Ge", "place": "4.6 Å into the Si₀.₇₅Ge₀.₂₅ from interface 2, strained Si₀.₇₅Ge₀.₂₅(110) under SiO₂", "stack": "SiO₂ on strained Si₀.₇₅Ge₀.₂₅(110)", "series": ["the Ge vacancy in a stack of SiO₂ on strained Si₀.₇₅Ge₀.₂₅(110), by its depth at interface 2, strained Si₀.₇₅Ge₀.₂₅(110) under SiO₂"], "model": "The clean cell has 231 atoms and is 10.9 × 11.5 Å in the plane. It repeats 19 Å of Si₀.₇₅Ge₀.₂₅ and 12 Å of amorphous SiO₂, with no vacuum. In the plane the Si₀.₇₅Ge₀.₂₅ has r²SCAN's lattice constant of Si (a = 5.444 Å). The alloy has its share of Ge in each plane, at random, but its atoms that bond to the film's anions are all Si, and so are those that bear H. Its band edges are those of a 16-atom cell, which in r²SCAN lay within 0.06 eV (about 10% of the gap) of the mean of six random 64-atom ones. The film is one small, fully bonded network of about 2.3 g/cm³, which stands in for the glass. The channel's atoms with one, two and three bonds to O number 10, 1 and 0 at interface 1, and 10, 0 and 0 at interface 2. The cell has the bonds of a model of SiO₂ on Si(110). That is one of 48 networks that were annealed by switching bonds under a model of springs, with six H atoms on chosen sorts of site. The learned potential PET-MAD relaxed the lowest, and r²SCAN chose among eight for a low energy, a clean gap, a small field in the channel and a usual density. The cell was aged until 47 anneals and pushes with PET-MAD proposed nothing that r²SCAN put 0.01 eV lower. r²SCAN then relaxed its atoms and its period. A real interface has many local structures, and this is only one.", "method": "Plane-wave PAW DFT in our DFT code, with waves that fade out about a cutoff of 510 eV and end at 561, the one k-point (¼, ¼, ¼) and 0.01 eV of Gaussian smearing. The meta-GGA r²SCAN and the screened hybrid HSE06 each relaxed all the atoms, at a fixed lattice. The learned potential PET-MAD, which knows no charge, relaxed 70 starts near this site and proposed 22 forms. Rough neutral single points, and then the relaxed states' orbitals, suggested which charges could be stable with the Fermi level between about -0.2 and 1.1 eV on HSE06's scale below. No charge past ±4 was tried, nor past ±2 in a cell that differs from the clean one only by an O atom or an added H. r²SCAN relaxed the likeliest forms, and some that were built by rule, with the charge +2, +1, 0, −1, −2, −3 or −4. In each charge that it held, it also relaxed any new form among the lowest two that another learned potential found from those forms and 32 or more distortions. That search had two rounds, whose starts and forms are counted together, repeats included. The second had more and other distortions, and handed up to twice as many forms to r²SCAN. At the last, a form in which the defect counts as having moved was ranked by its energy alone, if another charge has the same bonds and counts as in place. At the last, one or more charges were also relaxed from the next charge's atoms. HSE06 relaxed the lowest of them and further starts, with the charge +2, +1, 0, −1 or −2. Each charge's lowest state was then solved again, in every functional, with a free spin and a search for lower electronic states. A charge counts only if it stays at the defect. Its periodic images are removed by this study's own solution of Komsa and Pasquarello's model, with a Gaussian charge and a fitted dipole between layers of calculated permittivity, lined up at the far atoms. As a check, HSE06 relaxed each state again in a cell of twice the area, without that search. A layer's band edges are calculated apart, in the same functional on a k-mesh, and lined up by the potential at its inner atoms. They are the bulk material's, and lack a thin layer's confinement, though a monolayer's are those of the lone sheet. A crystal's have r²SCAN's shift from spin–orbit coupling, which nothing else has, and a glass's lie in the tails of its bands. No energy has vibrations or temperature.", "known_errors": "Against 10 measured levels of dangling bonds at Si and SiC under SiO₂, HSE06 was 0.58 eV off on average (28% of the gap). That failed our check, as it did no better between like cases than predicting no change. On Si its +1/0 levels were on average 0.31 eV too low (28%), and its 0/−1 levels 0.13 eV too high (12%). On SiC those of a C adatom over a second-layer C, which may not be the measured centre, were 2.01 eV too high (62%). Against 46 measured levels of main-group defects in bulk crystals, placed in the middle of such stacks' channels, HSE06 gave a value for 43, and was 0.13 eV off on average (7% of the gap). That missed our marks, but beat predicting no change between like cases. Against 24 measured levels of transition metals placed likewise, HSE06 was 0.18 eV off on average (13% of the gap). That passed our check. Against 9 measured levels in insulators, which are less surely assigned, HSE06 gave a value for 7, and was 0.54 eV off on average (8% of the insulator's calculated gap), mostly too low. That missed our marks, but beat predicting no change between like cases. Against 36 measured valence offsets at insulators, HSE06 was 0.73 eV off on average (36% of their size), mostly too low. That missed our marks, but beat predicting no change between like cases. HSE06's isotropic hyperfine couplings were a median of 22% from 9 measured ones. That missed our marks, but beat predicting no change between like cases. A 4×4 k-mesh moved r²SCAN's formation energies of seven defects by up to 0.03 eV (about 1%) in a stack on Si that is 12 Å wide, and a Si vacancy's by 0.18 eV (about 5%) in one of 11 Å. The search for forms had one round unless the method says two, and it can miss a lower one, above all in a glass. After one round, a harder search put some charge over 0.1 eV lower in r²SCAN in 18 of 70 random defects, by 0.55 eV on average (19% of those formation energies) and up to 1.3. After two, a third round did so in 8 of 50 others, by 0.47 eV on average (23% of those formation energies) and up to 1.0. A state with fewer than two unpaired electrons had our DFT code's light search for lower electronic states, and its standard one lowered none of 180 such states. In 139 defects, VASP's r²SCAN levels on the same structures differed by 0.02 eV on average (0.8% of the first layer's HSE06 gap).", "notes": ["In HSE06's charge +1, 0 and −1 the form given has rebonded, so that the defect left the site at which it was made, or spread into the glass. A level to a charge that stayed includes that rearrangement, which needn't be undone when the carrier returns.", "A cell of twice the area moves HSE06's energy of charge 0 by -0.18 eV, so the values aren't converged to better than that.", "At a level outside the gap of Si₀.₇₅Ge₀.₂₅, one of the two charges would in time give its carrier to those bands. It stays at the defect here, since this thin cell's gap is wider or its own atoms hold it.", "In HSE06 charge −2 has the same new and broken bonds as the others, with Si19 0.9 Å from the vacant site against their 0.4 to 0.6 Å. So no level includes a rebonding, and all are nearly those of a vacancy on Si19's site. The neutral vacancy on the named site lies 0.53 eV higher (59% of the gap)."], "conventions": "Edges, levels and orbitals count from each functional's own valence edge of Si₀.₇₅Ge₀.₂₅, where that layer comes nearest to the defect. A formation energy has the Fermi level there, and exchanges atoms with Ge. A solid element has its r²SCAN structure, a dense k-mesh, and no spin unless it's Cr, Mn, Fe, Co or Ni. Atoms keep their numbers in the clean stack. The near atoms' places count from the defect's centre, with z across the layers. Each is at its periodic image nearest that, so a bond may cross the cell's edge. An IAO charge is an atom's charge in our DFT code's intrinsic atomic orbitals. A distortion includes any shift of whole layers against each other, which so small a cell can exaggerate.", "the_site_in_the_clean_stack_in_HSE06": {"atoms": [{"atom": "Ge35", "bonds_angstrom": ["Si 2.360", "Si 2.377", "Si 2.380", "Si 2.402"], "bond_angles_degrees": [107.6, 108.3, 108.3, 109.2, 110.4, 113.0], "iao_charge": -0.09}], "distances_between_its_neighbours_angstrom": [3.82, 3.84, 3.86, 3.88, 3.92, 3.99]}, "band_edges_eV": {"HSE06": {"Si₀.₇₅Ge₀.₂₅": {"valence": 0.0, "conduction": 0.9}, "amorphous SiO₂": {"valence": -3.86, "conduction": 3.61}}, "HISS": {"Si₀.₇₅Ge₀.₂₅": {"valence": 0.0, "conduction": 1.16}, "amorphous SiO₂": {"valence": -4.38, "conduction": 4.17}}, "TASK": {"Si₀.₇₅Ge₀.₂₅": {"valence": 0.0, "conduction": 0.82}, "amorphous SiO₂": {"valence": -3.63, "conduction": 4.87}}, "r²SCAN": {"Si₀.₇₅Ge₀.₂₅": {"valence": 0.0, "conduction": 0.55}, "amorphous SiO₂": {"valence": -3.26, "conduction": 3.11}}, "G₀W₀ from HSE06, in the bulk crystal, on HSE06's scale, with no like correction to the defect's levels": {"known_error": "G₀W₀'s edges aren't shown to be better than the hybrids'. It has no vertex terms or vibrations, its gap of Si is 1.41 eV, or 26% over the 1.12 measured at room temperature, and a start from r²SCAN made seven crystals' gaps 6 to 15% narrower.", "Si₀.₇₅Ge₀.₂₅": {"valence": -0.55, "conduction": 0.61}}}, "lowest held charges as the Fermi level rises through the gap of Si₀.₇₅Ge₀.₂₅": {"HSE06": ["0", "−1", "−2"], "HISS": ["+1", "0", "−1", "−2"], "TASK": ["0", "−1", "−2"], "r²SCAN": ["0", "−1", "−2"]}, "charge_transition_levels": [{"charges": "+1/0", "eV": {"HSE06": -0.07, "HISS": 0.21, "TASK": -0.3, "r²SCAN": -0.23}, "against Si₀.₇₅Ge₀.₂₅": {"under the valence edge": ["HSE06", "TASK", "r²SCAN"], "in the gap": ["HISS"]}, "in_HSE06": {"both_charges_can_be_the_lowest": true, "from the edges of Si₀.₇₅Ge₀.₂₅, eV": {"over_valence": -0.07, "under_conduction": 0.97}, "from the edges of amorphous SiO₂, eV": {"over_valence": 3.78, "under_conduction": 3.69}, "at the fixed atoms of charge +1": {"vertical_level_eV": 0.11, "relaxation_energy_eV": 0.18}, "eV in a cell of twice the area": -0.32}}, {"charges": "0/−1", "eV": {"HSE06": 0.43, "HISS": 0.63, "TASK": 0.29, "r²SCAN": 0.24}, "against Si₀.₇₅Ge₀.₂₅": {"in the gap": ["HSE06", "HISS", "TASK", "r²SCAN"]}, "in_HSE06": {"both_charges_can_be_the_lowest": true, "from the edges of Si₀.₇₅Ge₀.₂₅, eV": {"over_valence": 0.43, "under_conduction": 0.46}, "from the edges of amorphous SiO₂, eV": {"over_valence": 4.29, "under_conduction": 3.18}, "at the fixed atoms of charge 0": {"vertical_level_eV": 0.6, "relaxation_energy_eV": 0.17}, "at the fixed atoms of charge −1": {"vertical_level_eV": 0.27, "relaxation_energy_eV": 0.16}, "eV in a cell of twice the area": 0.59}}, {"charges": "−1/−2", "eV": {"HSE06": 0.78, "HISS": 1.13, "TASK": 0.6, "r²SCAN": 0.54}, "against Si₀.₇₅Ge₀.₂₅": {"in the gap": ["HSE06", "HISS", "TASK", "r²SCAN"]}, "in_HSE06": {"both_charges_can_be_the_lowest": true, "from the edges of Si₀.₇₅Ge₀.₂₅, eV": {"over_valence": 0.78, "under_conduction": 0.11}, "from the edges of amorphous SiO₂, eV": {"over_valence": 4.64, "under_conduction": 2.83}, "at the fixed atoms of charge −1": {"vertical_level_eV": 1.05}, "at the fixed atoms of charge −2": {"vertical_level_eV": 0.56}, "eV in a cell of twice the area": 0.81}}], "U = E(q+1) + E(q−1) − 2E(q), in eV, by q": {"0": {"HSE06": 0.51, "HISS": 0.43, "TASK": 0.6, "r²SCAN": 0.47}}, "charge_states": [{"charge": "+1", "formation_energy_eV": {"HSE06": 3.18, "HISS": 3.37, "r²SCAN": 3.32}, "in_HSE06": {"net_spin_moment_mu_B": 1, "atoms": [{"atom": "Si19", "bonds_angstrom": {"Si27": 2.359, "Si25": 2.369, "Si45": 2.489, "Si8": 2.514}, "bond_angles_degrees": [99.2, 100.4, 101.4, 103.2, 106.3, 142.7], "iao_charge": -0.03, "iao_charge_in_the_clean_stack": 0.03}, {"atom": "Si27", "bonds_angstrom": {"Si30": 2.347, "Si47": 2.347, "Si19": 2.359, "Ge17": 2.39}, "bond_angles_degrees": [102.8, 107.5, 108.0, 110.0, 111.8, 116.3], "iao_charge": 0.02, "iao_charge_in_the_clean_stack": 0.05}, {"atom": "Si25", "bonds_angstrom": {"Si43": 2.347, "Si13": 2.361, "Si19": 2.369, "Ge29": 2.38}, "bond_angles_degrees": [104.3, 104.4, 109.0, 109.7, 114.7, 114.8], "iao_charge": 0.04, "iao_charge_in_the_clean_stack": 0.05}, {"atom": "Si45", "bonds_angstrom": {"Si48": 2.359, "Si44": 2.36, "Si56": 2.423, "Si19": 2.489}, "bond_angles_degrees": [101.6, 103.7, 108.0, 113.6, 114.1, 114.7], "iao_charge": 0.02, "iao_charge_in_the_clean_stack": 0.03}, {"atom": "Si15", "bonds_angstrom": {"Si26": 2.302, "Si6": 2.308, "Si14": 2.319}, "bond_angles_degrees": [110.0, 110.5, 112.0], "iao_charge": -0.07, "iao_charge_in_the_clean_stack": -0.06}, {"atom": "Ge20", "bonds_angstrom": {"Si28": 2.336, "Si12": 2.338, "Si18": 2.347}, "bond_angles_degrees": [112.3, 113.4, 117.9], "iao_charge": 0.03, "iao_charge_in_the_clean_stack": -0.14}], "distances_across_the_defect_angstrom": {"Si19–Si27": 2.36, "Si19–Si25": 2.37, "Si19–Si45": 2.49, "Si27–Si45": 3.75, "Si27–Si25": 3.78, "Si25–Si45": 3.81}, "new_bonds_angstrom": {"Si19–Si25": 2.37, "Si19–Si27": 2.36, "Si19–Si45": 2.49}, "broken_bonds_angstrom": {"Si15–Si19": 3.66, "Si19–Ge20": 3.79}, "largest_move_of_a_host_atom_angstrom": {"within 5 Å": 2.04, "beyond": 0.48}, "hirshfeld_spins": {"Si15": 0.41}, "hyperfine_couplings_MHz": [{"atom": "Si15", "isotope": "Si-29", "isotropic": -215.1, "principal_values": [-323.8, -161.1, -160.4]}, {"atom": "Si8", "isotope": "Si-29", "isotropic": -59.7, "principal_values": [-65.5, -58.0, -55.4]}, {"atom": "Si32", "isotope": "Si-29", "isotropic": -35.3, "principal_values": [-43.7, -31.5, -30.5]}, {"atom": "Si27", "isotope": "Si-29", "isotropic": -17.1, "principal_values": [-21.1, -15.2, -15.0]}], "localised_orbitals": [{"eV": 0.09, "spin": "down", "filling": 0.0, "share_on_the_near_atoms": 0.51, "largest_shares": {"Ge20": 0.24, "Si15": 0.11}}, {"eV": 0.25, "spin": "up", "filling": 0.0, "share_on_the_near_atoms": 0.5, "largest_shares": {"Ge20": 0.3, "Si15": 0.07, "Ge24": 0.05, "Si18": 0.05}}, {"eV": 0.66, "spin": "down", "filling": 0.0, "share_on_the_near_atoms": 0.53, "largest_shares": {"Si15": 0.25, "Ge20": 0.11, "Si14": 0.04, "Ge24": 0.04}}], "included_correction_for_periodic_images_eV": 0.02, "near_atoms_angstrom": {"Si19": [0.0, -0.02, -0.41], "Si45": [1.39, 0.0, 1.65], "Si25": [-1.41, 1.87, -0.13], "Si27": [-1.36, -1.91, -0.04], "Si8": [0.14, -0.05, -2.92], "Si56": [0.09, -0.02, 3.7], "Si43": [-2.67, 1.87, 1.85], "H124": [1.54, -0.11, -3.43], "Si47": [-2.67, -1.89, 1.91], "Si15": [2.72, 1.98, -1.8], "Ge29": [-0.08, 3.84, 0.01], "Si30": [-0.04, -3.85, -0.01], "Si48": [2.73, -1.92, 1.92], "Si44": [2.77, 1.9, 1.89], "Ge17": [-2.7, -2.0, -2.02], "Si13": [-2.69, 1.95, -2.11], "Ge20": [2.84, -2.11, -1.8], "Si14": [1.37, 3.87, -1.82], "Si18": [1.3, -3.88, -1.9], "Si26": [4.14, 1.96, 0.0], "Si28": [4.19, -1.94, 0.1], "Si6": [3.93, 1.84, -3.76], "Si12": [4.02, -1.85, -3.8]}}, "change of HSE06's formation energy in a cell of twice the area, eV": 0.07}, {"charge": "0", "formation_energy_eV": {"HSE06": 3.11, "HISS": 3.58, "r²SCAN": 3.08}, "in_HSE06": {"net_spin_moment_mu_B": 0, "atoms": [{"atom": "Si19", "bonds_angstrom": {"Si27": 2.359, "Si25": 2.365, "Si45": 2.523, "Si8": 2.539}, "bond_angles_degrees": [99.3, 99.5, 100.2, 101.5, 106.6, 145.8], "iao_charge": 0.01, "iao_charge_in_the_clean_stack": 0.03}, {"atom": "Si27", "bonds_angstrom": {"Si30": 2.346, "Si47": 2.349, "Si19": 2.359, "Ge17": 2.393}, "bond_angles_degrees": [101.7, 107.7, 108.3, 109.4, 111.9, 117.4], "iao_charge": 0.02, "iao_charge_in_the_clean_stack": 0.05}, {"atom": "Si25", "bonds_angstrom": {"Si43": 2.345, "Si13": 2.362, "Si19": 2.365, "Ge29": 2.378}, "bond_angles_degrees": [103.2, 104.8, 109.0, 109.1, 114.7, 115.9], "iao_charge": 0.03, "iao_charge_in_the_clean_stack": 0.05}, {"atom": "Si45", "bonds_angstrom": {"Si48": 2.367, "Si44": 2.368, "Si56": 2.43, "Si19": 2.523}, "bond_angles_degrees": [101.1, 102.9, 106.2, 114.7, 115.1, 115.2], "iao_charge": 0.0, "iao_charge_in_the_clean_stack": 0.03}, {"atom": "Si15", "bonds_angstrom": {"Si26": 2.304, "Si6": 2.32, "Si14": 2.416}, "bond_angles_degrees": [101.8, 103.3, 107.6], "iao_charge": -0.11, "iao_charge_in_the_clean_stack": -0.06}, {"atom": "Ge20", "bonds_angstrom": {"Si28": 2.347, "Si12": 2.359, "Si18": 2.47}, "bond_angles_degrees": [101.4, 106.3, 108.8], "iao_charge": -0.11, "iao_charge_in_the_clean_stack": -0.14}], "distances_across_the_defect_angstrom": {"Si19–Si27": 2.36, "Si19–Si25": 2.36, "Si19–Si45": 2.52, "Si27–Si45": 3.73, "Si27–Si25": 3.79, "Si25–Si45": 3.79}, "new_bonds_angstrom": {"Si19–Si25": 2.36, "Si19–Si27": 2.36, "Si19–Si45": 2.52}, "broken_bonds_angstrom": {"Si15–Si19": 3.45, "Si19–Ge20": 3.49}, "largest_move_of_a_host_atom_angstrom": {"within 5 Å": 2.0, "beyond": 0.27}, "localised_orbitals": [{"eV": 0.55, "spin": "both", "filling": 0.0, "share_on_the_near_atoms": 0.47, "largest_shares": {"Ge20": 0.19, "Si15": 0.17, "Si18": 0.07, "Si14": 0.07}}], "included_correction_for_periodic_images_eV": 0.0, "near_atoms_angstrom": {"Si19": [-0.04, -0.01, -0.49], "Si45": [1.37, 0.0, 1.6], "Si27": [-1.36, -1.91, -0.06], "Si25": [-1.42, 1.88, -0.14], "Si8": [-0.03, -0.04, -3.03], "Si15": [2.72, 1.64, -1.78], "Si56": [0.11, -0.03, 3.67], "Ge20": [2.76, -1.66, -1.77], "Si43": [-2.66, 1.88, 1.85], "Si47": [-2.65, -1.91, 1.9], "Si30": [-0.01, -3.82, -0.05], "Ge29": [-0.06, 3.82, -0.01], "H124": [1.35, -0.07, -3.58], "Si44": [2.78, 1.88, 1.86], "Si48": [2.75, -1.9, 1.88], "Ge17": [-2.73, -2.0, -2.02], "Si13": [-2.72, 1.97, -2.11], "Si14": [1.44, 3.69, -1.8], "Si18": [1.4, -3.72, -1.89], "Si26": [4.17, 1.94, -0.02], "Si28": [4.21, -1.94, 0.06], "Si6": [3.94, 1.81, -3.74], "Si12": [4.01, -1.82, -3.76]}}, "change of HSE06's formation energy in a cell of twice the area, eV": -0.18}, {"charge": "−1", "formation_energy_eV": {"HSE06": 3.54, "HISS": 4.21, "r²SCAN": 3.32}, "in_HSE06": {"net_spin_moment_mu_B": 1, "atoms": [{"atom": "Si19", "bonds_angstrom": {"Si25": 2.379, "Si27": 2.381, "Si8": 2.517, "Si45": 2.525}, "bond_angles_degrees": [97.7, 99.1, 99.8, 100.1, 103.3, 150.2], "iao_charge": 0.05, "iao_charge_in_the_clean_stack": 0.03}, {"atom": "Si27", "bonds_angstrom": {"Si30": 2.348, "Si47": 2.36, "Si19": 2.381, "Ge17": 2.399}, "bond_angles_degrees": [102.5, 107.3, 107.3, 109.5, 110.1, 119.6], "iao_charge": 0.0, "iao_charge_in_the_clean_stack": 0.05}, {"atom": "Si25", "bonds_angstrom": {"Si43": 2.354, "Si13": 2.365, "Si19": 2.379, "Ge29": 2.381}, "bond_angles_degrees": [104.1, 104.2, 108.5, 108.8, 112.8, 118.1], "iao_charge": 0.01, "iao_charge_in_the_clean_stack": 0.05}, {"atom": "Si45", "bonds_angstrom": {"Si44": 2.365, "Si48": 2.367, "Si56": 2.43, "Si19": 2.525}, "bond_angles_degrees": [101.3, 102.9, 106.5, 113.8, 114.0, 116.9], "iao_charge": -0.01, "iao_charge_in_the_clean_stack": 0.03}, {"atom": "Si15", "bonds_angstrom": {"Si26": 2.314, "Si6": 2.335, "Si14": 2.368}, "bond_angles_degrees": [100.4, 102.9, 103.0], "iao_charge": -0.19, "iao_charge_in_the_clean_stack": -0.06}, {"atom": "Ge20", "bonds_angstrom": {"Si28": 2.359, "Si12": 2.377, "Si18": 2.433}, "bond_angles_degrees": [99.2, 103.1, 105.0], "iao_charge": -0.23, "iao_charge_in_the_clean_stack": -0.14}], "distances_across_the_defect_angstrom": {"Si19–Si25": 2.38, "Si19–Si27": 2.38, "Si19–Si45": 2.53, "Si27–Si45": 3.7, "Si27–Si25": 3.73, "Si25–Si45": 3.76}, "new_bonds_angstrom": {"Si19–Si25": 2.38, "Si19–Si27": 2.38, "Si19–Si45": 2.53}, "broken_bonds_angstrom": {"Si15–Si19": 3.24, "Si19–Ge20": 3.27}, "largest_move_of_a_host_atom_angstrom": {"within 5 Å": 1.88, "beyond": 0.23}, "hirshfeld_spins": {"Ge20": 0.22, "Si15": 0.21, "Si18": 0.07, "Si14": 0.07}, "hyperfine_couplings_MHz": [{"atom": "Si15", "isotope": "Si-29", "isotropic": -284.0, "principal_values": [-330.4, -261.3, -260.3]}, {"atom": "Ge20", "isotope": "Ge-73", "isotropic": -146.0, "principal_values": [-166.4, -136.1, -135.6]}, {"atom": "Si18", "isotope": "Si-29", "isotropic": -67.2, "principal_values": [-79.5, -62.3, -59.8]}, {"atom": "Si14", "isotope": "Si-29", "isotropic": -66.4, "principal_values": [-75.6, -64.1, -59.5]}], "localised_orbitals": [{"eV": 0.34, "spin": "up", "filling": 1.0, "share_on_the_near_atoms": 0.46, "largest_shares": {"Ge20": 0.18, "Si15": 0.14, "Si18": 0.06, "Si14": 0.06}}, {"eV": 1.03, "spin": "down", "filling": 0.0, "share_on_the_near_atoms": 0.48, "largest_shares": {"Ge20": 0.17, "Si15": 0.16, "Si18": 0.07, "Si14": 0.06}}], "included_correction_for_periodic_images_eV": 0.02, "near_atoms_angstrom": {"Si19": [0.08, 0.0, -0.56], "Si45": [1.4, 0.0, 1.59], "Si27": [-1.3, -1.88, -0.09], "Si25": [-1.36, 1.85, -0.16], "Si8": [0.0, -0.03, -3.07], "Si15": [2.6, 1.66, -1.75], "Ge20": [2.64, -1.65, -1.73], "Si56": [0.14, -0.03, 3.66], "Si43": [-2.63, 1.87, 1.83], "Si47": [-2.62, -1.9, 1.87], "Si30": [0.01, -3.83, -0.06], "Ge29": [-0.05, 3.83, -0.03], "Si44": [2.81, 1.89, 1.85], "Si48": [2.78, -1.91, 1.87], "H124": [1.38, -0.04, -3.61], "Ge17": [-2.71, -1.99, -2.03], "Si13": [-2.7, 1.97, -2.1], "Si14": [1.48, 3.74, -1.8], "Si18": [1.44, -3.76, -1.89], "Si26": [4.15, 1.95, -0.06], "Si28": [4.2, -1.96, 0.01], "Si6": [3.89, 1.82, -3.68], "Si12": [3.97, -1.83, -3.69]}}, "change of HSE06's formation energy in a cell of twice the area, eV": -0.02}, {"charge": "−2", "formation_energy_eV": {"HSE06": 4.32, "HISS": 5.34, "r²SCAN": 3.86}, "in_HSE06": {"net_spin_moment_mu_B": 0, "atoms": [{"atom": "Si19", "bonds_angstrom": {"Si25": 2.47, "Si8": 2.487, "Si27": 2.508, "Si45": 2.611}, "bond_angles_degrees": [89.1, 90.5, 92.5, 96.8, 97.4, 168.4], "iao_charge": 0.11, "iao_charge_in_the_clean_stack": 0.03}, {"atom": "Si27", "bonds_angstrom": {"Si30": 2.353, "Si47": 2.398, "Ge17": 2.421, "Si19": 2.508}, "bond_angles_degrees": [102.3, 105.0, 105.1, 105.3, 109.4, 127.8], "iao_charge": -0.06, "iao_charge_in_the_clean_stack": 0.05}, {"atom": "Si25", "bonds_angstrom": {"Si13": 2.384, "Ge29": 2.386, "Si43": 2.389, "Si19": 2.47}, "bond_angles_degrees": [100.1, 106.5, 106.9, 107.5, 108.0, 126.4], "iao_charge": -0.04, "iao_charge_in_the_clean_stack": 0.05}, {"atom": "Si45", "bonds_angstrom": {"Si44": 2.355, "Si48": 2.361, "Si56": 2.412, "Si19": 2.611}, "bond_angles_degrees": [101.0, 102.6, 106.5, 108.5, 109.8, 126.9], "iao_charge": -0.09, "iao_charge_in_the_clean_stack": 0.03}, {"atom": "Si15", "bonds_angstrom": {"Si14": 2.331, "Si26": 2.341, "Si6": 2.372}, "bond_angles_degrees": [98.2, 98.5, 103.9], "iao_charge": -0.17, "iao_charge_in_the_clean_stack": -0.06}, {"atom": "Ge20", "bonds_angstrom": {"Si28": 2.384, "Si18": 2.396, "Si12": 2.41}, "bond_angles_degrees": [97.5, 98.1, 105.3], "iao_charge": -0.27, "iao_charge_in_the_clean_stack": -0.14}], "distances_across_the_defect_angstrom": {"Si19–Si25": 2.47, "Si19–Si27": 2.51, "Si19–Si45": 2.61, "Si27–Si25": 3.53, "Si27–Si45": 3.59, "Si25–Si45": 3.67}, "new_bonds_angstrom": {"Si19–Si25": 2.47, "Si19–Si27": 2.51, "Si19–Si45": 2.61}, "broken_bonds_angstrom": {"Si15–Si19": 2.7, "Si19–Ge20": 2.8}, "largest_move_of_a_host_atom_angstrom": {"within 5 Å": 1.44, "beyond": 0.29}, "localised_orbitals": [{"eV": 0.39, "spin": "both", "filling": 1.0, "share_on_the_near_atoms": 0.61, "largest_shares": {"Si45": 0.12, "Si8": 0.11, "Si15": 0.11, "Si27": 0.07}}, {"eV": 0.63, "spin": "both", "filling": 1.0, "share_on_the_near_atoms": 0.51, "largest_shares": {"Ge20": 0.15, "Si15": 0.09, "Si25": 0.06, "Si19": 0.05}}], "included_correction_for_periodic_images_eV": 0.1, "near_atoms_angstrom": {"Si19": [0.46, 0.05, -0.81], "Si27": [-1.15, -1.77, -0.16], "Si45": [1.43, 0.0, 1.61], "Si25": [-1.22, 1.77, -0.22], "Si8": [0.0, -0.02, -3.25], "Si15": [2.42, 1.7, -1.66], "Ge20": [2.47, -1.68, -1.67], "Si43": [-2.55, 1.83, 1.76], "Si47": [-2.54, -1.87, 1.79], "Si56": [0.18, -0.03, 3.67], "Si30": [-0.01, -3.82, -0.06], "Ge29": [-0.07, 3.85, -0.02], "Si48": [2.8, -1.9, 1.89], "Ge17": [-2.67, -1.96, -2.03], "Si44": [2.82, 1.88, 1.89], "Si13": [-2.67, 1.96, -2.1], "H124": [1.36, -0.02, -3.87], "Si14": [1.46, 3.82, -1.79], "Si18": [1.43, -3.83, -1.88], "Si26": [4.11, 1.94, -0.06], "Si28": [4.16, -1.97, -0.01], "Si6": [3.78, 1.81, -3.6], "Si12": [3.88, -1.83, -3.62]}}, "change of HSE06's formation energy in a cell of twice the area, eV": 0.01, "higher_forms_without_the_electronic_search": {"r²SCAN": [{"eV_higher": 1.85, "net_spin_moment_mu_B": 0, "new_bonds_angstrom": {"Si19–Si25": 2.43, "Ge20–Si27": 2.42, "Ge20–Si45": 2.43}, "broken_bonds_angstrom": {"Si12–Ge20": 4.06, "Si18–Ge20": 3.02, "Ge20–Si28": 3.14}}]}}], "HSE06's levels beyond that range, without the electronic search, eV": {"+2/+1": -0.45}, "charges_tried_and_not_held": {"r²SCAN": {"−3": "an electron lay in the stack's own empty states, wholly or in part", "−4": "an electron lay in the stack's own empty states, wholly or in part"}}, "agreement_of_the_functionals": {"formation_energies_of_one_sign": "4 of 4"}, "run_times": ["r²SCAN relaxation in our DFT code, 29 runs (230 to 231 atoms): 51 to 550 s each on 16 vCPUs (AMD EPYC, Intel Xeon).", "search of the defect's forms with the learned potential PET-MAD, 2 runs (230 atoms): 278 to 289 s each on 16 vCPUs (AMD EPYC, Intel Xeon).", "r²SCAN single point with a search for lower states in our DFT code (231 atoms): 155 s on 16 vCPUs (AMD EPYC).", "r²SCAN rough single points on the proposed forms in our DFT code, 6 runs (230 atoms): 86 to 229 s each on 16 vCPUs (AMD EPYC 9755, Intel Xeon 6975P-C, Intel Xeon Platinum 8124M).", "r²SCAN relaxation in our DFT code, 29 runs (230 to 231 atoms): 12 to 37 s each on one H100.", "relaxations with a learned potential, and not DFT, 8 runs (230 atoms): 5 to 11 s each on one shared H100.", "r²SCAN single point with a search for lower states in our DFT code, 6 runs (230 atoms): 12 to 33 s each on one H100.", "HSE06 relaxation in our DFT code (231 atoms): 279 s on 16 vCPUs (AMD EPYC).", "HSE06 single point with a search for lower states in our DFT code (231 atoms): 31 s on one H200.", "HSE06 relaxation in our DFT code, 14 runs (230 to 461 atoms): 15 to 82 s each on one H100.", "HSE06 single point with a search for lower states in our DFT code, 11 runs (230 atoms): 32 to 89 s each on one H100.", "HISS single point with a search for lower states in our DFT code, 4 runs (230 atoms): 48 to 144 s each on one H100.", "HISS single point with a search for lower states in our DFT code (231 atoms): 48 s on one H200.", "TASK single point with a search for lower states in our DFT code, 4 runs (230 atoms): 12 to 16 s each on one H100.", "TASK single point with a search for lower states in our DFT code (231 atoms): 124 s on 16 vCPUs (AMD EPYC).", "HSE06 relaxation in our DFT code (462 atoms): 39 s on one H200."]}